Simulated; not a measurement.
{"formula": "AuRhO2", "space_group": "P6_3/mmc", "property": "band gap", "method": {"name": "HSE06, without phonons or spin–orbit coupling, but for the values that name the coupling", "program": "dft", "known_error": "In our tests on 13 compounds of Ru, Rh or Os without moments, to which it gave under 2.3 eV, HSE06's gap was always wider than the measured one, by 0.35 eV on average."}, "notes": ["HSE06's band edges were sought on its k-mesh, at points where the ground state's bands lie at or near their edges, and where its own levels pointed to a narrower gap. So a place that symmetry doesn't fix is usually taken from those bands, and is only rough.", "The change that spin–orbit coupling makes to the gap is from HSE06 made self-consistent with it.", "Coordinates of k are in the reciprocal axes of the conventional cell."], "values": {"band_gap_eV": 1.71, "gap_type": "indirect", "valence_top_at": "near k = (0.37, 0.26, 0)", "conduction_bottom_at": "near k = (0.35, 0, 0)", "least_direct_gap_eV": 2.55, "least_direct_gap_at": "near k = (0.44, 0, 0)", "band_gap_with_spin_orbit_eV": 1.63, "least_direct_gap_with_spin_orbit_eV": 2.39}, "structure": {"cell": {"a": 3.096, "c": 12.243}, "sites": [["Au", "2c", "1/3", "2/3", 0.25], ["Rh", "2a", 0, 0, 0], ["O", "4f", "1/3", "2/3", 0.0815]], "relaxed_in": "r²SCAN", "starting_structure": "a calculated one from the Alexandria database"}, "ground_state": {"method": "r²SCAN", "program": "dft", "energy_above_hull_meV_per_atom": 58, "band_gap_eV": 0.72, "band_gap_with_spin_orbit_eV": 0.66, "magnetic_order": "none"}, "run_times": {"this_property": ["HSE06 single point with band energies, 3 runs (8 atoms): from 9 s (54 k-points, bands at 3 k-points) to 16 s (243 k-points, bands at 5 k-points) on 16 vCPUs (AMD EPYC), summing to 36 s.", "HSE06+SOC single point with band energies (8 atoms, 54 k-points, bands at 3 k-points): 37 s on 16 vCPUs (AMD EPYC).", "Together these used 19 vCPU-minutes."]}}